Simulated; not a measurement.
{"formula": "CuVF6", "space_group": "I4/mmm", "property": "effective masses", "method": {"name": "r²SCAN without spin–orbit coupling or phonons, as the bare bands' conductivity masses, averaged over each edge's carriers at 300 K", "program": "The DFT code and BoltzTraP2 26.3.1"}, "notes": ["A carrier's mass is the harmonic mean over directions.", "The distance to the next band is the least at one k-point, among the states within 0.1 eV of the edge.", "A density-of-states mass is that of one band with both spins which would hold as many carriers.", "The moments are held in their order, which a real crystal may have lost at 300 K. Another order, even of nearly the same energy, can halve or double a heavy mass.", "Values are capped at 50 mₑ. A heavier mass is only rough, and the interpolation's noise can make it far too light.", "Coordinates of k are in the reciprocal axes of the conventional cell.", "The remaining notes are on the crystal's structure and ground state.", "r²SCAN can choose the wrong magnetic order, or give one to a crystal that really has none."], "caution": "Some of these results are doubtful; see the notes after them.", "values": {"electron_mass_mₑ": 1.2, "electron_masses_by_direction_mₑ": {"in the ab plane": 0.83, "along c": "over 50"}, "electron_density_of_states_mass_mₑ": 2.6, "effective_density_of_conduction_states_at_300_K_per_cm3": 1.1e+20, "conduction_bottom_at": "Γ", "distance_to_the_next_conduction_band_of_its_spin_eV": 0.7, "distance_to_the_conduction_bottom_of_the_other_spin_eV": 1.5, "hole_mass_mₑ": 6.3, "hole_masses_by_direction_mₑ": {"in the ab plane": 4.2, "along c": "over 50"}, "hole_density_of_states_mass_mₑ": 7.3, "effective_density_of_valence_states_at_300_K_per_cm3": 5e+20, "valence_top_at": "zone-boundary point k = (0.5, 0.5, 0)", "distance_to_the_next_valence_band_of_its_spin_eV": 0.78, "distance_to_the_valence_top_of_the_other_spin_eV": 1.7}, "structure": {"cell": {"a": 5.343, "c": 8.087}, "sites": [["Cu", "2a", 0, 0, 0], ["V", "2b", 0, 0, 0.5], ["F", "4e", 0, 0, 0.2803], ["F", "8h", 0.2509, 0.2509, 0]], "relaxed_in": "r²SCAN", "starting_structure": "a calculated one from the Open Quantum Materials Database"}, "ground_state": {"method": "r²SCAN", "program": "dft", "energy_above_hull_meV_per_atom": 35, "magnetic_order": "ferrimagnetic"}, "notes_on_the_results": {"notes": ["Electrons, whose edge lies at Γ: 0.83 mₑ in the ab plane and 48000 along c, with a harmonic mean of 1.24. Their density-of-states mass, that of one band with both spins which would hold as many carriers as all their valleys do, is 2.60 mₑ. At the edge's own wavevector, the next band of its spin lies 0.81 eV higher. Among the states within 0.1 eV of the edge, that vertical distance falls to about 0.70 eV. The other spin's edge lies about 1.50 eV higher.", "Holes, whose edge lies at the zone-boundary point k = (0.5, 0.5, 0): 4.21 mₑ in the ab plane and over 100000 along c, with a harmonic mean of 6.32. Their density-of-states mass, that of one band with both spins which would hold as many carriers as all their valleys do, is 7.31 mₑ. At the edge's own wavevector, the next band of its spin lies 1.21 eV lower. Among the states within 0.1 eV of the edge, that vertical distance falls to about 0.78 eV. The other spin's edge lies about 1.70 eV lower.", "HSE06 puts the conduction bottom at zone-boundary point k = (0.5, 0.5, 0), so the electrons' masses may differ from these.", "The gap of these bands, 0.20 eV, is well under HSE06's, 3.46, but HSE06 can overstate the gaps of such compounds, so either may be the nearer.", "The real crystal may be a metal, without these band edges.", "The remaining notes are on the crystal's structure and ground state.", "The crystal's relaxation began in space group Fm-3m with 8 atoms in the primitive cell, and didn't keep that symmetry.", "The crystal lies 35 meV per atom above another structure of this formula, one from OQMD in space group P-1.", "Without a U, the gap in r²SCAN of a compound with moments on an open d shell can be several times too narrow."], "on_the_method": {"known_error": "We have no test on magnets or on bands as narrow as its holes', whose masses depend strongly on the functional, and whose real carriers often hop as small polarons."}}, "run_times": {"this_property": ["r²SCAN single point with band energies, 2 runs (8 atoms, 7×7×7 k-mesh, spin-polarised): 29 s (bands at 2 k-points) and 30 s (bands at 50 k-points) on 4 vCPUs.", "r²SCAN single point with band energies, 4 runs (8 atoms, 7×7×7 k-mesh, spin-polarised): from 7 s (bands at 186 k-points) to 17 s (bands at 320 k-points) on 16 vCPUs (AMD EPYC), summing to 41 s.", "BoltzTraP2, band interpolation and Boltzmann transport (8 atoms, 2 bands, 415 irreducible k-points): 5 s on 4 vCPUs (AMD EPYC).", "Together these used 15 vCPU-minutes."]}}